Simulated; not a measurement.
{"formula": "Fr2Ga2As2O7", "space_group": "Imm2", "property": "refractive index and optical absorption", "method": {"name": "r²SCAN by independent particles, moved to HSE06's gap, without excitons, local fields, phonons or spin–orbit coupling", "program": "dft", "known_error": "In our tests on 54 crystals with direct gaps over 1.2 eV, it missed the refractive index measured below the gap by 3% on average, while Abbe numbers were about a quarter too high, and absorption near the edge was often only half the measured."}, "notes": ["Coordinates of k are in the reciprocal axes of the conventional cell.", "The remaining notes are on the crystal's structure and ground state.", "Nearly all the compounds of Fr from which the hull is built are copies of like elements' compounds, so a missing competing phase is likelier than usual.", "The gap in r²SCAN is typically 20 to 30% too narrow, by our tests."], "structure": {"cell": {"a": 5.577, "b": 10.376, "c": 9.023}, "sites": [["Fr", "2a", 0, 0, 0], ["Fr", "2b", 0, 0.5, 0.1458], ["Ga", "4d", 0, 0.1616, 0.4073], ["As", "4d", 0, 0.294, 0.7292], ["O", "2a", 0, 0, 0.334], ["O", "4d", 0, 0.1574, 0.6121], ["O", "8e", 0.2382, 0.2426, 0.8453]], "relaxed_in": "r²SCAN", "starting_structure": "a guess, made by putting other elements into another crystal's structure, with its cell estimated from like compounds, by learned potentials and a fit to DFT's volumes"}, "values": {"refractive_index_at_long_wavelengths": 1.75, "electronic_permittivity": 3.06, "refractive_index_at_589_nm": 1.78, "refractive_index_at_589_nm_by_polarisation": {"along a": 1.79, "along b": 1.75, "along c": 1.79}, "birefringence_at_long_wavelengths": 0.036, "birefringence_at_589_nm": 0.04, "abbe_number": 36, "onset_of_direct_absorption_at_1_per_μm_eV": 4.96, "onset_above_band_gap_eV": 0.14, "onset_of_direct_absorption_at_10_per_μm_eV": 5.39, "direct_absorption_at_589_nm_per_μm": 0, "efficiency_of_an_ideal_solar_cell_0.5_μm_thick_by_direct_absorption_percent": 0.0}, "ground_state": {"method": "r²SCAN", "program": "dft", "energy_above_hull_meV_per_atom": 0, "magnetic_order": "none"}, "notes_on_the_results": {"notes": ["Every transition is moved up by 0.79 eV, which makes the least direct gap 4.88 eV, as in HSE06. The band gap in HSE06 is 4.82 eV, and without phonons nothing is absorbed between the two.", "The transition across r²SCAN's least direct gap, at a point near k = (0, 0, 0.67), is weak: its Kane energy 2|p|²/m is 0.30 eV, as a mean over polarisations (0.00 along a, 0.90 along b and 0.00 along c). The first transition at that point whose mean Kane energy is 1 eV or more lies 1.32 eV higher.", "Some polarisation reaches 1 per μm at 4.88 eV, and at 5.37 eV all of them do, a spread of 0.48 eV. By axis, it is first reached at 5.37 eV along a, 4.88 eV along b and 5.19 eV along c.", "Up to 12 eV, the mean ε₂, smoothed by 0.1 eV, has peaks of 2.5 at 5.8 eV, 2.5 at 7.0 eV and 3.0 at 11.0 eV.", "The onsets share the error of HSE06's gap. In our tests on crystals other than halides to which it gave 4 to 6 eV, HSE06 missed 14 measured band gaps by 0.4 eV on average, nearly always too narrow, and 28 edges of absorption by as much, either way."]}, "run_times": {"this_property": ["HSE06 single point with band energies (13 atoms, 24 k-points, bands at 3 k-points): 24 s on 16 vCPUs (Intel Xeon).", "r²SCAN single point with independent-particle optics, 2 runs (13 atoms, 75 k-points): 38 s (1 k-point for the optics, 27 empty bands) and 6.2 min (51 empty bands, k·p interpolation between the k-points) on 4 vCPUs (Intel Xeon).", "Together these used 34 vCPU-minutes."]}}